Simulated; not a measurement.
{"formula": "LaRh3Si2", "space_group": "Imma", "property": "dilute substitutional solute", "of": {"solute": "Mg"}, "method": {"name": "r²SCAN supercell, relaxed in a fixed cell and corrected for its strain", "program": "our DFT code", "known_error": "In pure non-magnetic metals, plain r²SCAN missed 22 measured heats of solution by 0.13 eV on average and up to 0.5, 32 changes of volume by 0.6 Å³ and up to 3.8, with transition metals' the worst, and 18 bindings with a vacancy by 0.07 eV and up to 0.2, and all three heats at saturation were 0.3 to 0.7 eV too high; no compound was checked."}, "notes": ["One atom of Mg took the place of one of Si or La or Rh in a supercell of 60 atoms that repeats every 9.8 Å, and the atoms were relaxed in the fixed cell. Each of four unlike sites was calculated.", "An element's sites are numbered in the order in which the structure lists them."], "values": {"replaces": "Si", "heat_of_solution_from_its_element_eV": -0.45, "chemical_potential_of_the_replaced_atom_for_that_heat_from_its_element_eV": -2.19, "replaces_at_saturation": "La", "heat_of_solution_at_saturation_eV": 0.11, "change_of_volume_Å3_per_solute_atom": 5.9}, "structure": {"cell": {"a": 7.143, "b": 9.804, "c": 5.628}, "sites": [["La", "4e", 0, 0.25, 0.7096], ["Rh", "4c", 0.25, 0.25, 0.25], ["Rh", "8f", 0.2837, 0, 0], ["Si", "8h", 0, 0.0776, 0.1975]], "relaxed_in": "r²SCAN", "starting_structure": "a calculated one from the Materials Project"}, "ground_state": {"method": "r²SCAN", "program": "our DFT code", "energy_above_hull_meV_per_atom": 0, "magnetic_order": "none"}, "notes_on_the_results": {"notes": ["Its heat of solution on Si is −0.45 eV, counted from hcp Mg (space group P6_3/mmc), so dissolving it gives off heat. That is for the growth of the host that favours the solute most, with a chemical potential, counted from the element at 0 K, of −2.19 eV for Si, in equilibrium with solid LaRh₂ from the Materials Project and solid La₂Rh₁₂Si₇ from Alexandria. The heat would be −0.32 eV on La, 0.94 eV on Rh1 and 1.35 eV on Rh2, in the growth that favours each. So those differences needn't be site preferences. The Mg prefers the site of Si to that of La by 0.33 eV where the host is grown poorest in Si, the site of La to that of Rh1 by 1.26 eV where it is poorest in La, and the site of Si to that of Rh1 by 0.56 eV where it is poorest in Rh. At saturation the heat on La is 0.11 eV, with chemical potentials, counted from the elements at 0 K, of −0.43 eV for Mg and −2.14 eV for La, in equilibrium with solid LaRh₆Si₄ (structure by analogy), solid Mg₂Rh₃Si from Alexandria and solid MgRhSi from OQMD. That heat depends on how stable solid LaRh₆Si₄, solid Mg₂Rh₃Si and solid MgRhSi really are, for which only a predicted structure was used. The higher the heat at saturation, the less dissolves.", "With the Mg on Si, relaxing moves the nearest atoms: 6 Rh by 0.08 to 0.22 Å outwards; 1 Si by 0.04 Å inwards. The Mg ends 0.18 Å off the site, and as nearest neighbours has 6 Rh at 2.58 Å and 2 Si at 2.74 to 3.06 Å. By the cell's stress and the host's bulk modulus, each atom of Mg would swell the crystal by 5.9 Å³, or 36% of a mean atom's volume. For the fixed cell's strain, 0.01 eV has been taken off its energy there. This state has no moments, and no run started with one on the solute.", "On La the Mg would change the volume by −5.7 Å³, and has 12 Rh at 2.79 to 3.96 Å, 6 Si at 2.97 to 3.56 Å and 2 La at 3.55 Å. On Rh1 it would change the volume by +5.7 Å³, and has 4 Si at 2.60 Å and 4 Rh at 2.77 Å. On Rh2 it would change the volume by +6.3 Å³, and has 4 Si at 2.56 to 2.61 Å and 4 Rh at 2.78 Å.", "No site between the atoms was calculated. Each cell was relaxed again after the Mg had been pushed 0.3 Å off its place, so that no symmetry could hold it. That gained no more than 0.02 eV. A lower form may still have been missed. Zero-point motion and the entropy of vibrations are left out.", "The remaining notes are on the crystal's structure and ground state.", "An estimate puts this formula's other structure higher. It rests on a stored DFT result in ABINIT's r²SCAN, shifted by a fit to the scale of our DFT code's r²SCAN. Only the shift depends on a structure that a learned potential relaxed."]}, "run_times": {"this_property": ["Choice of a supercell: 3 s on 16 vCPUs (AMD EPYC).", "Our DFT code, r²SCAN single point, 11 runs: from 17 s (12 atoms, 800 k-points) to 4.9 min (60 atoms, 160 k-points) on 16 vCPUs (AMD EPYC), summing to 18 min.", "Our DFT code, r²SCAN relaxation in a fixed cell, 12 runs (60 atoms, 18 k-points): from 29 s (5 steps) to 1.8 min (6 steps) on 16 vCPUs (AMD EPYC), summing to 13 min.", "Together these used 8.3 vCPU-hours.", "Its runs, timed or not, include those on the perfect crystal, but not any shared ones behind its elements' energies and its competing phases."]}}